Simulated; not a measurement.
{"formula": "Ba3CaTiWO9", "space_group": "P6_3mc", "property": "elastic stiffness", "method": {"name": "r²SCAN, from the stresses under small strains with the atoms relaxed, at 0 K", "program": "dft", "known_error": "In our tests of r²SCAN on semiconductors and insulators without moments, the bulk modulus was typically 6% from the measured one (167 crystals), and the shear modulus 4%, mostly too high (57)."}, "notes": ["The values leave out spin–orbit coupling.", "The remaining notes are on the crystal's structure and ground state.", "In a wide-gap oxide of Ti, V, Nb, Ta, Mo or W, the gap in r²SCAN is typically 0 to 15% below the measured edge of absorption, by our tests."], "caution": "Some of these results are doubtful; see the notes after them.", "structure": {"cell": {"a": 5.927, "c": 14.751}, "sites": [["Ba", "2a", 0, 0, 0], ["Ba", "2b", "1/3", "2/3", 0.1365], ["Ba", "2b", "1/3", "2/3", 0.8444], ["Ca", "2a", 0, 0, 0.2436], ["Ti", "2b", "1/3", "2/3", 0.5977], ["W", "2b", "1/3", "2/3", 0.4038], ["O", "6c", 0.1749, 0.8251, 0.6527], ["O", "6c", 0.1781, 0.8219, 0.3379], ["O", "6c", 0.4817, 0.5183, 0.4902]], "relaxed_in": "r²SCAN", "starting_structure": "a calculated one from the Materials Project"}, "values": {"bulk_modulus_GPa": null, "shear_modulus_GPa": null, "young_modulus_GPa": null, "poisson_ratio": null, "elastically_stable": null, "elastic_constants_GPa": null, "density_g_per_cm3": 6.12}, "ground_state": {"method": "r²SCAN", "program": "dft", "energy_above_hull_meV_per_atom": 20, "magnetic_order": "none"}, "notes_on_the_results": {"notes": ["A strain of about 1% moves atoms by up to 0.38 Å, too far for the stresses to be taken as linear in it, so there are no reliable elastic constants. The crystal is very soft along that motion, or unstable. Atoms of the site O1, counting that element's sites in the structure's order, move furthest, one of them roughly along [1−1−1], under the strain ε₁ = +0.2%, ε₂ = +0.8%, ε₄ = +0.7%, ε₅ = −1.3%, ε₆ = +0.9% (x along a and y in the plane of a and b).", "A linear fit to the stresses all the same gives, in GPa, C₁₁ = 189, C₁₂ = 70.1, C₁₃ = 66.0, C₃₃ = 171, C₄₄ = 18.5 (atoms relaxed under strains of about 1%, x along a and y in the plane of a and b). Hill's mean of those gives a bulk modulus of 106 GPa and a shear modulus of 36.8 GPa. These numbers may be far off, and don't count as results."]}, "run_times": {"this_property": ["r²SCAN relaxation in a fixed cell for the elastic constants, 4 runs (30 atoms, 50 k-points): from 29 s (6 steps) to 1.7 min (11 steps) on 16 vCPUs (AMD EPYC), summing to 4.2 min."]}}